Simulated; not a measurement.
{"formula": "BaCa4Se5", "space_group": "C2/m", "property": "band gap under pressure", "method": {"name": "r²SCAN+rVV10, from cells of slightly less and more volume with the shape and atoms relaxed, at 0 K", "program": "dft", "known_error": "In our tests of r²SCAN on nine mostly stiff crystals without moments, the gap's dE/d ln V was on average 1.0 eV from the measured one and its dE/dP 7 meV per GPa, though a soft crystal's error per GPa can be many times that."}, "notes": ["The remaining notes are on the crystal's structure and ground state.", "The gap in r²SCAN+rVV10 is typically 20 to 30% too narrow, by our tests."], "structure": {"cell": {"a": 14.204, "b": 4.271, "c": 10.528, "beta": 119.5}, "sites": [["Ba", "2a", 0, 0, 0], ["Ca", "4i", 0.2003, 0, 0.7922], ["Ca", "4i", 0.4026, 0, 0.5984], ["Se", "2c", 0, 0, 0.5], ["Se", "4i", 0.2058, 0, 0.3143], ["Se", "4i", 0.3904, 0, 0.1106]], "relaxed_in": "r²SCAN+rVV10", "starting_structure": "a calculated one from the Alexandria database"}, "values": {"gap_slope_with_pressure_meV_per_GPa": -47.6, "gap_slope_with_log_volume_eV": 2.36, "least_direct_gap_slope_with_log_volume_eV": 1.51, "hydrostatic_bulk_modulus_GPa": 49.7}, "ground_state": {"method": "r²SCAN+rVV10", "program": "dft", "energy_above_hull_meV_per_atom": 38, "band_gap_eV": 2.34, "magnetic_order": "none"}, "notes_on_the_results": {"notes": ["With 2% less and more volume (steps of 0.02 in ln V), and the shape and atoms relaxed, the pressure changes by +1.04 and −0.95 GPa, which is a bulk modulus of 49.7 GPa. Each 1% of volume changes a by 0.32%, b by 0.34% and c by 0.33%, and the angles too.", "The r²SCAN+rVV10 gap changes by −49 meV when squeezed and by +46 meV when stretched, so dE/d ln V is 2.36 eV and dE/dP is −47.6 meV per GPa.", "The least direct gap changes by −31 meV when squeezed and by +29 meV when stretched, so its dE/d ln V is 1.51 eV and its dE/dP is −30.4 meV per GPa."]}, "run_times": {"this_property": ["r²SCAN+rVV10 relaxation in a fixed cell, 7 runs (10 atoms, 144 k-points): from 11 s (3 steps) to 24 s (4 steps) on 16 vCPUs (AMD EPYC), summing to 1.8 min.", "r²SCAN+rVV10 single point with band energies, 3 runs (10 atoms, 36 k-points, bands at 60 k-points): 9 to 11 s each on 16 vCPUs (AMD EPYC), summing to 29 s.", "Together these used 37 vCPU-minutes."]}}